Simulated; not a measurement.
{"formula": "Ca2PdSnO6", "space_group": "P2_1/c", "property": "Bader charges", "method": {"name": "r²SCAN, with Bader's analysis of the density", "program": "our DFT code", "known_error": "In our tests on over 100 crystals, our DFT code's and VASP's mean charges of an element differed by 0.01 e in the median, and by about 0.3 e at most, in perchlorates, where our DFT code's match a calculation with all the electrons."}, "notes": ["A Bader charge is not an oxidation state: in a salt it's usually smaller, and in an alloy it also counts how the atoms share the space.", "Our own script averages the atoms' charges, and gives any maximum of the density on a bond between two like atoms of a non-metal or metalloid to those atoms.", "The values leave out spin–orbit coupling.", "The remaining notes are on the crystal's structure and ground state.", "The gap of an oxide of Zn, Cd, In or tetravalent Sn in r²SCAN is often half the real one."], "values": {"mean_charges_e": {"Ca": 1.6, "Pd": 1.52, "Sn": 2.54, "O": -1.21}, "mean_basin_volumes_Å3": {"Ca": 11.3, "Pd": 10.9, "Sn": 9.7, "O": 12.6}}, "structure": {"cell": {"a": 5.449, "b": 5.621, "c": 9.441, "beta": 124.65}, "sites": [["Ca", "4e", 0.2328, 0.0581, 0.749], ["Pd", "2a", 0, 0, 0], ["Sn", "2d", 0.5, 0, 0.5], ["O", "4e", 0.1408, 0.2035, 0.4462], ["O", "4e", 0.2443, 0.7001, 0.4455], ["O", "4e", 0.3508, 0.0365, 0.2466]], "relaxed_in": "r²SCAN", "starting_structure": "a calculated one from the Alexandria database"}, "ground_state": {"method": "r²SCAN", "program": "our DFT code", "energy_above_hull_meV_per_atom": 35, "magnetic_order": "none"}, "run_times": {"this_property": ["Our DFT code, r²SCAN single point with Bader charges (20 atoms, 160 k-points): 15 s on 16 vCPUs (AMD EPYC)."]}}